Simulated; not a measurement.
{"subject": "a clean grain boundary", "material": "Nb (bcc)", "boundary": "Σ13 (510)[001] symmetric tilt boundary", "method": "Plane-wave PAW DFT in our DFT code, at 0 K, without vibrations or spin–orbit coupling. The cell is a periodic bicrystal of 40 atoms, with two equivalent boundaries about 13 Å apart. r²SCAN relaxed its atoms (to 0.01 eV/Å, from a shaken start in place of the program's test for saddles) and its third vector, with the other two held at r²SCAN's bulk lattice. The boundary's energy is the bicrystal's excess over the perfect crystal, on the same k-points in the plane. The work of separation is the energy to part one boundary into two faces in the same repeat, so it has no plastic work and no larger reconstruction. The faces are as the cut leaves them, and may keep part of the boundary. r²SCAN relaxed the faces on a coarser mesh, and their energy is on the bicrystal's. The values in PBEsol and RPBE are single points on r²SCAN's structures, scaled evenly to each method's own bulk volume. The bicrystal's mesh has 126 k-points, a Gaussian smearing of 0.15 eV is extrapolated to none, and the smooth cutoff's middle is 450 eV in r²SCAN, 450 eV in PBEsol and 450 eV in RPBE. The search for lower electronic states was on for these energies.", "search": "Potentials only proposed the structures. 1,958 trials, many with annealing, varied the grains' slide and the boundary's number of atoms, in repeats of up to 3 coincidence cells. Most ran on the learned potential NEP89, and the learned potential PET-MAD ranked the best. The first two searches, which were independent, ended on the same energy. r²SCAN relaxed 4 candidates, and this is the lowest that ended soundly, or the simplest within 0.003 J/m² plus 0.7% of it. The cut is the weakest that the potential found among 19 flat and wavy ones, with the two weakest compared in r²SCAN.", "lab_check": "This sort missed its lab check, of clean boundaries in metals. The median of three of our higher-energy boundaries stood for a polycrystal. The energies were measured hot, and ours are at 0 K. Works of separation are unchecked.", "our_tests": "These are of samples from all our crystals. Of 62 boundaries searched again, about three times as long and from other seeds, 4 fell by 3 to 5% in energy and no other by over 1%. In 30, grains 1.7 times as thick changed the energy by 1.3% on average (at most 6.5%), and the excess volume by 0.03 Å (10% of its mean). Relaxing 13 again, with no symmetry and the program's own tolerances and test for saddles, left 12 within 0.5%, while one grain of the other transformed. On six, VASP's r²SCAN was within 3% of our DFT code's in the work of separation, and in the energy within 4%, or 0.003 J/m² for a twin of 0.02.", "geometry": {"relation": "The upper grain is the lower one turned by 180° about the boundary's normal.", "disorientation_deg": 22.6, "lower_grain's_directions": {"x": "[001]", "y": "[1-50]"}, "r²SCAN_lattice_constants_A": [3.303, 3.303, 3.303], "in_series": ["symmetric tilt about [001], at 22.6° (the tilt angle, which is 0° on (100))"]}, "boundary_energy_J_m2": {"r²SCAN": 1.105, "PBEsol": 1.162, "RPBE": 1.064}, "work_of_separation_J_m2": {"r²SCAN": 3.84, "PBEsol": 4.13, "RPBE": 3.29}, "agreement": "The methods agree on the sign of the boundary's energy, and span 9% of r²SCAN's value. The methods agree on the sign of the work of separation, and span 22% of r²SCAN's value.", "r²SCAN_plain_faces": {"about": "r²SCAN relaxed the perfect crystal's slab, 14 Å thick or more and in its smallest repeat, at the flat cut on this plane that the potential found weakest. Where the grains' planes differ, it's the mean of their two slabs. The work to those faces is the work of that cleaving less the boundary's energy.", "work_of_cleaving_the_perfect_crystal_J_m2": 4.93, "work_of_separation_to_those_faces_J_m2": 3.82}, "r²SCAN_form": {"about": "A bond joins atoms within 3.99 Å. An atom is disturbed if its nearest shells, of twelve or more atoms, lie, as a root mean square, over a tenth of the shortest bond from their places in either grain. A hole's radius is the distance from its middle to the nearest nucleus. Counts are for one boundary.", "excess_volume_A3_per_A2": 0.14, "repeat_in_coincidence_cells": 1, "repeat's_area_A2": 27.8, "the_boundary's_plane_is": "no mirror or glide plane", "disturbed_atoms_per_nm2": 28.8, "net_bonds_missing_per_nm2": 7.2, "bonds_cut_in_separation_per_nm2": 50.3, "shortest_distances_A": {"bicrystal": {"Nb–Nb": 2.61}, "bulk": {"Nb–Nb": 2.86}}, "roomiest_hole's_radius_A": {"bicrystal": 2.34, "bulk": 1.85}}, "r²SCAN_sites": {"about": "The 8 most disturbed of the boundary's unlike sites, and then the bulk's.", "columns": ["element", "height_over_the_boundary_A", "in_each_repeat", "bonds", "shortest_bond_A", "mean_bond_A", "voronoi_volume_A3", "bader_charge_e"], "rows": [["Nb", 0.0, 1, 13, 2.67, 2.99, 17.3, -0.08], ["Nb", 0.0, 1, 15, 2.89, 3.21, 21.2, 0.16], ["Nb", 1.27, 2, 13, 2.61, 3.06, 18.4, -0.12], ["Nb", 2.29, 2, 13, 2.67, 3.04, 18.5, -0.04], ["Nb", 1.66, 2, 14, 2.67, 3.07, 18.2, 0.01], ["Nb", 3.11, 2, 14, 2.77, 3.05, 18.0, 0.03], ["Nb", 3.54, 2, 14, 2.74, 3.06, 17.9, 0.02], ["Nb", 4.33, 2, 14, 2.8, 3.04, 18.0, 0.05], ["Nb", "bulk", null, 14, 2.86, 3.05, 18.0, 0.0]]}, "r²SCAN_structure": {"about": "The relaxed bicrystal, in Cartesian Å. One boundary lies at z = 13.10, and the other at about 0.", "cell": [[3.303, 0.0, 0.0], [1.652, 8.422, 0.0], [0.0, 0.0, 26.2]], "atoms": ["Nb 1.65 0.43 0.00", "Nb 3.30 5.59 0.00", "Nb 2.98 2.43 1.27", "Nb 1.51 7.41 1.66", "Nb 1.37 4.30 2.29", "Nb 1.38 0.96 3.11", "Nb 3.06 6.12 3.54", "Nb 2.98 2.93 4.33", "Nb 4.69 8.09 4.93", "Nb 1.34 4.84 5.54", "Nb 1.36 1.64 6.30", "Nb 3.01 6.78 6.80", "Nb 2.99 3.58 7.56", "Nb 3.04 0.34 8.17", "Nb 1.33 5.49 8.77", "Nb 1.41 2.30 9.56", "Nb 3.03 7.46 9.99", "Nb 3.02 4.12 10.81", "Nb 3.16 1.02 11.44", "Nb 1.33 5.99 11.83", "Nb 3.30 7.99 13.10", "Nb 1.65 2.83 13.10", "Nb 1.97 5.99 14.37", "Nb 3.45 1.02 14.76", "Nb 3.59 4.12 15.39", "Nb 3.58 7.46 16.21", "Nb 1.89 2.30 16.64", "Nb 1.97 5.49 17.43", "Nb 0.27 0.34 18.03", "Nb 3.62 3.58 18.64", "Nb 3.60 6.78 19.40", "Nb 1.95 1.64 19.90", "Nb 1.96 4.84 20.66", "Nb 1.92 8.09 21.27", "Nb 3.62 2.93 21.87", "Nb 3.55 6.12 22.66", "Nb 1.93 0.96 23.09", "Nb 1.93 4.30 23.91", "Nb 1.79 7.41 24.54", "Nb 3.62 2.43 24.93"]}, "run_times": ["search for the boundary's low forms, on the learned potential NEP89 (in LAMMPS) and the learned potential PET-MAD, 2 runs: 278 to 307 s each on 16 vCPUs (AMD EPYC, Intel Xeon).", "r²SCAN relaxation of the bulk, in our DFT code (1 atoms): 16 s on 16 vCPUs (AMD EPYC).", "r²SCAN relaxation of one form of the boundary, with single points of it and of the perfect crystal, in our DFT code, 4 runs (38 to 40 atoms): 154 to 647 s each on 16 vCPUs (AMD EPYC, Intel Xeon, Intel Xeon 6975P-C).", "r²SCAN single points of the bicrystal and the perfect crystal, in our DFT code (40 atoms): 487 s on 16 vCPUs (Intel Xeon).", "search for the weakest cut, on the learned potential PET-MAD (40 atoms): 60 s on 16 vCPUs (AMD EPYC).", "r²SCAN relaxation and single point of the cleaved cell, in our DFT code, 2 runs (40 atoms): 893 to 1,338 s each on 16 vCPUs (AMD EPYC, Intel Xeon).", "PBEsol relaxation of the bulk, in our DFT code (1 atoms): 12 s on 16 vCPUs (AMD EPYC).", "PBEsol single points of the bicrystal and the perfect crystal, in our DFT code (40 atoms): 141 s on 16 vCPUs (AMD EPYC).", "PBEsol single point of the cleaved cell, in our DFT code (40 atoms): 704 s on 16 vCPUs (Intel Xeon).", "RPBE relaxation of the bulk, in our DFT code (1 atoms): 12 s on 16 vCPUs (AMD EPYC).", "RPBE single points of the bicrystal and the perfect crystal, in our DFT code (40 atoms): 327 s on 16 vCPUs (Intel Xeon).", "RPBE single point of the cleaved cell, in our DFT code (40 atoms): 226 s on 16 vCPUs (AMD EPYC).", "search for the perfect crystal's weakest flat cut, on the learned potential PET-MAD (22 atoms): 18 s on 8 vCPUs (AMD EPYC).", "r²SCAN relaxation and single point of the cleaved cell, in our DFT code (22 atoms): 469 s on 8 vCPUs (Intel Xeon)."]}